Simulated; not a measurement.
{"formula": "KCu4AsS4", "space_group": "P2_1", "property": "point defect", "of": {"defect": "Se on As's site"}, "method": {"name": "HSE06 supercell at one k-point, with the atoms held where r²SCAN left them after a search in PBEsol, and corrected for its size", "program": "VASP 6.6.1, with our DFT code for the band gap and the permittivities, and pydefect 0.10.1 for the correction"}, "notes": ["Charges from +1 to −3 were calculated, in a supercell of 80 atoms whose images lie 12.1 Å apart. There, at one mean-value k-point, away from Γ, VASP relaxed 19 defect structures with PBEsol, and then, with r²SCAN, the best at each charge that the defect held. A relaxation stops, often at its first step in the second functional, once it is predicted to gain under 4 meV more in the first or 8 meV in the second, and that gain is counted. One that runs out of steps may have up to 50 meV left. The size correction (after Kumagai and Oba) uses a static permittivity of 9.0 to 13.6 by axis.", "Only the nearest neighbours are listed, so longer bonds may be left out.", "The remaining notes are on the crystal's structure and ground state.", "r²SCAN puts Cu's and Ag's filled d levels too high, so such a compound's gap is typically 0.6 to 1.1 eV too narrow, and can close."], "caution": "Some of these results are doubtful; see the notes after them.", "structure": {"cell": {"a": 6.498, "b": 6.388, "c": 9.571, "beta": 102.97}, "sites": [["K", "2a", 0.1749, 0, 0.1363], ["Cu", "2a", 0.1347, 0.4907, 0.3889], ["Cu", "2a", 0.2065, 0.143, 0.5462], ["Cu", "2a", 0.4242, 0.1156, 0.8739], ["Cu", "2a", 0.48, 0.8543, 0.514], ["As", "2a", 0.3014, 0.6392, 0.7474], ["S", "2a", 0.0375, 0.4421, 0.6017], ["S", "2a", 0.1138, 0.9059, 0.8082], ["S", "2a", 0.3438, 0.4379, 0.9481], ["S", "2a", 0.4391, 0.622, 0.341]], "relaxed_in": "r²SCAN", "starting_structure": "a measured one from the Crystallography Open Database"}, "values": {"host_band_gap_eV": 2.25, "stable_charges": [1, -1, -3], "transition_levels": [{"charges": "+1/-1", "above_valence_band_eV": 0.77, "below_conduction_band_eV": 1.47}, {"charges": "-1/-3", "above_valence_band_eV": 1.87, "below_conduction_band_eV": 0.37}]}, "ground_state": {"method": "r²SCAN", "program": "our DFT code", "energy_above_hull_meV_per_atom": 21, "magnetic_order": "none"}, "notes_on_the_results": {"notes": ["VASP then ran HSE06 on five of the defect's structures and on the perfect cell, with the atoms held. Those are the states that were stable in r²SCAN or might become so, and the hybrid hasn't tested any other charge. The valence-band top is the perfect cell's highest level, moved by r²SCAN's step from its k-point to the true top, and the gap of 2.2 eV is HSE06's by our DFT code.", "As the Fermi level rises through the gap, the defect's charge goes from +1 to −1, then −3. (+1/−1) lies 0.77 eV above the valence-band top and 1.47 eV below the conduction-band bottom. It takes more than one electron at once (negative U), and there the charge 0 lies 0.19 eV higher. (−1/−3) lies 1.87 eV above the valence-band top and 0.37 eV below the conduction-band bottom. It takes more than one electron at once (negative U), and there the charge −2 lies 0.18 eV higher.", "Counting from the valence-band top, the study from r²SCAN's energies, in the same gap, has (+1/−1) at 0.93 eV; (−1/−3) at 1.79 eV.", "At a charge of +1, it has 3 S at 2.20 to 2.47 Å, where As had 3 S at 2.25 to 2.32 Å. At a charge of −1, it has 2 S at 2.24 Å, where As had 3 S at 2.25 to 2.32 Å (of which 1 S is now 3.30 Å away), and lies 0.3 Å off the site. At a charge of −3, it has 1 S at 2.33 Å and 2 Cu at 2.35 to 2.65 Å, where As had 3 S at 2.25 to 2.32 Å (of which 2 S are now 3.63 to 3.78 Å away), and lies 1.2 Å off the site, and one Cu atom has moved 1.0 Å towards the defect's site.", "At a charge of +1, HSE06 leaves a force of 0.8 eV/Å, net of any in the perfect cell, on an atom, so that state might gain up to some tenths of an eV by relaxing."], "on_the_method": {"known_error": "Twenty donors' levels were 0.13 eV from measured ones on average, but the eight deeper than 0.1 eV were 0.3 off and the worst 1.2."}}, "run_times": {"this_property": ["Our DFT code, r²SCAN single point (20 atoms, 24 k-points): 24 s on 4 vCPUs (AMD EPYC).", "Our DFT code, HSE06 single point with band energies (20 atoms, 48 k-points, bands at 4 k-points): 4.7 min on 32 vCPUs (AMD EPYC).", "Our DFT code, r²SCAN single point with band energies (20 atoms, 48 k-points, bands at 4 k-points): 16 s on 4 vCPUs (AMD EPYC).", "Our DFT code, r²SCAN DFPT Γ-point phonons, permittivity and Born charges with their ground state (20 atoms, 60 k-points, further k-points of its own for the field's response): 3.3 min on 16 vCPUs (AMD EPYC).", "pydefect, finite-size charge corrections, 31 runs: 2 to 4 s each on 4 vCPUs, summing to 82 s.", "Its runs, timed or not, include those on the perfect crystal, and the semilocal search for the defect's structures."]}}